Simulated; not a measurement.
{"formula": "Bi4V2O11", "space_group": "P-1", "property": "band gap", "method": {"name": "HSE06, without phonons or spin–orbit coupling, but for the values that name the coupling", "program": "dft", "known_error": "In our tests on 25 oxides of early transition metals to which it gave 2 to 4 eV, HSE06 missed the measured gap, mostly an edge of absorption, by 0.4 eV on average, and was usually too wide."}, "notes": ["The change that spin–orbit coupling makes to the gap is from HSE06 made self-consistent with it.", "Coordinates of k are in the reciprocal axes of the conventional cell."], "caution": "The crystal's structure or ground state is in some doubt; see the notes after the results.", "structure": {"cell": {"a": 5.675, "b": 5.665, "c": 8.167, "alpha": 72.41, "beta": 86.84, "gamma": 85.68}, "sites": [["Bi", "2i", 0.2508, 0.4685, 0.6642], ["Bi", "2i", 0.2617, 0.085, 0.346], ["V", "2i", 0.2283, 0.7528, 0.0264], ["O", "1a", 0, 0, 0], ["O", "2i", 0.0168, 0.7629, 0.4939], ["O", "2i", 0.1142, 0.4876, 0.1516], ["O", "2i", 0.3386, 0.7291, 0.8324], ["O", "2i", 0.4376, 0.8053, 0.1438], ["O", "2i", 0.4877, 0.2574, 0.4879]], "relaxed_in": "r²SCAN", "starting_structure": "a calculated one from the Alexandria database"}, "values": {"band_gap_eV": 3.3, "gap_type": "direct", "valence_top_at": "zone-boundary point k = (0.5, 0, 0)", "conduction_bottom_at": "zone-boundary point k = (0.5, 0, 0)", "least_direct_gap_eV": 3.3, "band_gap_with_spin_orbit_eV": 3.17, "least_direct_gap_with_spin_orbit_eV": 3.17}, "ground_state": {"method": "r²SCAN", "program": "dft", "energy_above_hull_meV_per_atom": 11, "band_gap_eV": 2.47, "band_gap_with_spin_orbit_eV": 2.39, "magnetic_order": "none"}, "notes_on_the_results": {"notes": ["The remaining notes are on the crystal's structure and ground state.", "Such an estimate is often off by about 10 meV per atom. The estimate rests on a structure that a learned potential relaxed, and DFT didn't.", "Another structure of this formula, one from the Materials Project in space group P2_1/c, lies 5 meV per atom below the crystal."]}, "run_times": {"this_property": ["HSE06 single point with band energies, 2 runs (17 atoms): 17 s (18 k-points, bands at 1 k-point) and 30 s (48 k-points, bands at 2 k-points) on 16 vCPUs (AMD EPYC).", "HSE06+SOC single point with band energies (17 atoms, 18 k-points, bands at 1 k-point): 1.9 min on 16 vCPUs (AMD EPYC).", "Together these used 42 vCPU-minutes."]}}